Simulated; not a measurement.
{"formula": "CoSbS", "space_group": "Pmn2_1", "property": "Seebeck coefficient against doping and temperature", "of": {"carriers": "holes"}, "method": {"name": "Boltzmann equation at a constant relaxation time, on HSE06's bands with spin–orbit coupling, as our own script fitted them to its levels and r²SCAN's", "program": "The DFT code and BoltzTraP2 26.3.1", "known_error": "In our tests on five undoped semimetals at 300 K, it had the wrong sign in two, and missed the measured coefficients by 8 to 79 μV/K, while it gave another, Fe₂VAl, a false gap of about 1 eV. In later tests with the DFT code on ScAs and WSi₂, whose bands overlap by over 1 eV, it had the right signs, and missed their small coefficients by up to 7 μV/K. In our tests on 16 doped crystals with gaps under 1 eV in r²SCAN, it missed 66 measured coefficients by 20 μV/K in the median, and nine in ten by under 70."}, "notes": ["BoltzTraP2 interpolated the bands from 419 k-points that symmetry leaves distinct, and misses further points near the edges by about 2 meV.", "The undoped values hang on the gap, and the coefficient above all on the assumption that electrons and holes have the same relaxation time. At 300 K they hold only for a perfect crystal, since a real one's defects can outnumber so few carriers. At 300 K the coefficient can be tens of μV/K off, since the sums count no state over 18 kT from the Fermi level.", "Each mass is that of one parabolic band with as many holes and the same conductivity or Seebeck coefficient. Those are of the holes alone, and count the undoped crystal's own among them.", "The values without an axis are for grains of all orientations side by side.", "While one sign of carrier conducts, the coefficient depends on how the relaxation time changes with energy, and not on its length. The second set of values has scattering in proportion to the density of states, which in doped crystals missed measurements by more, nearly always falling short, and sometimes had the wrong sign.", "The highest power factor is sought among the dopings of 10¹⁷ to 10²¹ per cm³ that give the coefficient the carriers' own sign, and leave the Fermi level within 0.5 eV of the gap.", "Doping only moves the Fermi level in the static crystal's bands, which is crude at 10²¹ per cm³. Phonon drag and polarons are left out, and whether the crystal can be so doped or so heated isn't calculated.", "The remaining notes are on the crystal's structure and ground state.", "A real form can lie above another if it is made at high pressure or temperature. DFT can also misrank two forms, as r²SCAN puts rutile above anatase, and hcp Co above bcc."], "caution": "Some of these results are doubtful; see the notes after them.", "values": {"net_doping_per_cm3": [1e+18, 1e+19, 1e+20, 1e+21], "seebeck_coefficient_microvolt_per_K": {"300 K": [458, 266, 106, 25], "600 K": [514, 361, 179, 51], "900 K": [178, 352, 227, 75]}, "seebeck_coefficient_with_scattering_by_density_of_states_microvolt_per_K": {"300 K": [386, 200, 64, 17], "600 K": [468, 295, 122, 32], "900 K": [310, 325, 168, 45]}, "seebeck_coefficient_by_axis_microvolt_per_K": {"a": {"300 K": [463, 270, 108, 29], "600 K": [537, 367, 184, 56], "900 K": [305, 384, 234, 79]}, "b": {"300 K": [448, 255, 97, -9], "600 K": [464, 339, 153, -5], "900 K": [-29, 263, 185, 18]}, "c": {"300 K": [457, 266, 108, 28], "600 K": [505, 367, 186, 58], "900 K": [106, 340, 236, 82]}}, "conductivity_over_relaxation_time_1e18_per_ohm_m_s": {"300 K": [0.06, 0.59, 5.6, 41], "600 K": [0.06, 0.56, 5.3, 41], "900 K": [0.3, 0.6, 5.0, 39]}, "conductivity_over_relaxation_time_by_axis_1e18_per_ohm_m_s": {"a": {"300 K": [0.098, 0.99, 9.7, 81], "600 K": [0.1, 0.95, 9.3, 79], "900 K": [0.46, 1.0, 8.9, 77]}, "b": {"300 K": [0.04, 0.39, 3.4, 10], "600 K": [0.037, 0.33, 3.0, 10], "900 K": [0.2, 0.33, 2.4, 9.6]}, "c": {"300 K": [0.04, 0.4, 3.8, 33], "600 K": [0.042, 0.38, 3.7, 33], "900 K": [0.23, 0.44, 3.6, 32]}}, "undoped_seebeck_coefficient_microvolt_per_K": {"300 K": 332, "600 K": 188, "900 K": 124}, "undoped_seebeck_coefficient_with_scattering_by_density_of_states_microvolt_per_K": {"300 K": 539, "600 K": 359, "900 K": 291}, "undoped_seebeck_coefficient_by_axis_microvolt_per_K": {"a": {"300 K": 601, "600 K": 362, "900 K": 268}, "b": {"300 K": 48, "600 K": -30, "900 K": -92}, "c": {"300 K": 146, "600 K": 77, "900 K": 44}}, "undoped_conductivity_over_relaxation_time_1e18_per_ohm_m_s": {"300 K": 2.2e-05, "600 K": 0.021, "900 K": 0.28}, "undoped_conductivity_over_relaxation_time_by_axis_1e18_per_ohm_m_s": {"a": {"300 K": 3.1e-05, "600 K": 0.03, "900 K": 0.42}, "b": {"300 K": 1.8e-05, "600 K": 0.016, "900 K": 0.2}, "c": {"300 K": 1.7e-05, "600 K": 0.016, "900 K": 0.23}}, "undoped_carriers_of_each_sign_per_cm3": {"300 K": 240000000000000.0, "600 K": 2.4e+17, "900 K": 3.6e+18}, "fermi_level_below_the_valence_band_top_eV": {"300 K": [-0.07, 0.0, 0.1, 0.37], "600 K": [-0.19, -0.08, 0.07, 0.37], "900 K": [-0.24, -0.16, 0.03, 0.36]}, "conductivity_mass_in_electron_masses": {"300 K": [0.47, 0.47, 0.5, 0.68], "600 K": [0.51, 0.51, 0.53, 0.69], "900 K": [0.55, 0.55, 0.56, 0.71]}, "seebeck_mass_in_electron_masses": {"300 K": [0.76, 0.77, 0.83, 0.85], "600 K": [0.83, 0.83, 0.86, 0.86], "900 K": [0.86, 0.86, 0.87, 0.86]}, "highest_power_factor_over_relaxation_time_1e10_W_per_m_K2_s": {"300 K": 6.3, "600 K": 18, "900 K": 30}, "doping_at_that_power_factor_per_cm3": {"300 K": 7e+19, "600 K": 2e+20, "900 K": 3e+20}, "seebeck_coefficient_at_that_power_factor_microvolt_per_K": {"300 K": 125, "600 K": 133, "900 K": 149}, "gap_of_these_bands_eV": 0.58}, "structure": {"cell": {"a": 3.624, "b": 4.844, "c": 5.817}, "sites": [["Co", "2a", 0, 0.2199, 0], ["Sb", "2a", 0, 0.4638, 0.3736], ["S", "2a", 0, 0.0433, 0.6351]], "relaxed_in": "r²SCAN", "starting_structure": "a measured one from the Crystallography Open Database"}, "ground_state": {"method": "r²SCAN", "program": "dft", "energy_above_hull_meV_per_atom": 10, "magnetic_order": "none"}, "notes_on_the_results": {"notes": ["The bands are r²SCAN's, corrected by a fit to HSE06's own levels at 92 k-points. Near the edges the fit misses a point that is left out of it by about 12 meV, on average.", "The bands have a gap of 0.58 eV, against an overlap of 0.05 eV in r²SCAN with spin–orbit coupling. HSE06 was made self-consistent on a thin k-mesh, which can widen a narrow gap by about 0.05 eV.", "Within 0.3 eV of their top, the valence bands have maxima at a point near k = (0, 0.32, 0) (2 valleys, in one spin–orbit branch) and at a point near k = (0, 0.31, 0) (2 valleys, in one spin–orbit branch, 0.02 eV lower). Here k is in the reciprocal axes of the conventional cell. Valleys with a barrier of under 15 meV between them count as one. Where the coupling parts the spins, a valley that is named for a point may lie beside it.", "If the real crystal has a gap, even HSE06 may leave it too narrow or closed, since the structure was relaxed without one, which can move the bonds that set it.", "The undoped crystal's own electrons and holes change the coefficient by 10 μV/K or more up to 10¹⁸ per cm³ at 600 K and up to 10¹⁹ at 900 K, and the second set's often at heavier doping and lower temperature too. Those values hang on the gap, and on giving electrons and holes the same relaxation time.", "The remaining notes are on the crystal's structure and ground state.", "The crystal lies 10 meV per atom above another structure of this formula, a measured one (COD 9004094) in space group Pbca.", "The ground state's bands, in r²SCAN, touch or overlap only slightly, and that functional can close a real gap."]}, "run_times": {"this_property": ["r²SCAN+SOC single point with band energies, 8 runs (6 atoms, 480 k-points): from 13 s (bands at 16 k-points) to 28 s (bands at 163 k-points) on 16 vCPUs, summing to 2.8 min.", "Gaussian-process model of a hybrid's correction to the bands, 5 runs: 2 to 3 s each on 4 vCPUs (AMD EPYC), summing to 11 s.", "HSE06+SOC single point with band energies, 4 runs (6 atoms, 54 k-points, light settings): from 53 s (bands at 22 k-points) to 75 s (bands at 18 k-points) on 16 vCPUs (AMD EPYC), summing to 4.3 min.", "BoltzTraP2, band interpolation and Boltzmann transport (6 atoms, 16 bands, 419 irreducible k-points): 38 s on 4 vCPUs (AMD EPYC).", "BoltzTraP2, band interpolation and search for valleys (6 atoms, 16 bands, 419 irreducible k-points): 30 s on 4 vCPUs (AMD EPYC).", "Together these used 2.0 vCPU-hours."]}}